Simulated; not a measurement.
{"formula": "MnTa2O6", "space_group": "Pbcn", "property": "magnetic ground state among collinear orders", "method": {"name": "r²SCAN+U (U = 1.7 eV on Mn)", "program": "dft", "known_error": "On oxides and halides with a U in our tests, it told rightly whether a magnet has a net moment or is an antiferromagnet in 158 of 184, missed measured ordered moments by 0.3 μB on average, and gave an order to 10 of 11 that really have none. Its competing phases and elements may have used one too. Put on one zero, their energies agreed within 0.13 meV per atom in nine of ten, but about one magnetic run in fifty ended in another state."}, "notes": ["The moments are spins alone, and a site's is that within a sphere whose radius is about 0.4 of its atom's shortest bond.", "The values with spin–orbit coupling rest on a further run, with no atom moved and the spins started along c. All the others leave it out.", "In our tests on oxides of divalent Mn or Ni, the gap in r²SCAN with a U was mostly too narrow, by up to 1.8 eV."], "caution": "Some of these results are doubtful; see the notes after them.", "values": {"magnetic_order": "antiferromagnetic", "kind_of_order_is_decided_in_this_method": true, "net_moment_μB_per_formula_unit": 0.0, "site_moments_μB": {"Mn": [4.23, -4.23]}, "with_spin_orbit": {"sizes_of_spin_moments_μB": {"Mn": 4.23}}, "without_it_on_the_same_k_points": {"sizes_of_spin_moments_μB": {"Mn": 4.23}}, "list_of_orders": [{"order": "the ground state's order (spins opposed in all of the Mn–Mn pairs at 3.24 Å, all at 4.56 Å, none at 5.79 Å and none at 7.72 Å)", "energy_meV_per_magnetic_atom": -2.3}, {"order": "spins opposed in all of the Mn–Mn pairs at 3.24 Å, all at 4.56 Å, none at 5.79 Å and half at 7.72 Å", "energy_meV_per_magnetic_atom": -2.3}, {"order": "spins opposed in all of the Mn–Mn pairs at 3.24 Å, all at 4.56 Å, none at 5.79 Å and all at 7.72 Å", "energy_meV_per_magnetic_atom": -2.3}, {"order": "spins opposed in all of the Mn–Mn pairs at 3.24 Å, none at 4.56 Å, all at 5.79 Å and half at 7.72 Å", "energy_meV_per_magnetic_atom": -1.9}, {"order": "parallel spins", "energy_meV_per_magnetic_atom": 0}]}, "structure": {"cell": {"a": 14.458, "b": 5.787, "c": 5.091}, "sites": [["Mn", "4c", 0, 0.1732, 0.25], ["Ta", "8d", 0.1624, 0.3234, 0.7354], ["O", "8d", 0.0821, 0.1172, 0.5956], ["O", "8d", 0.0996, 0.4014, 0.0589], ["O", "8d", 0.2442, 0.3716, 0.4101]], "relaxed_in": "r²SCAN+U (U = 1.7 eV on Mn)", "starting_structure": "a measured one from the Crystallography Open Database"}, "ground_state": {"method": "r²SCAN+U", "program": "dft", "energy_above_hull_meV_per_atom": 0}, "notes_on_the_results": {"notes": ["By their coarse meshes of k-points, the list's energies can be several meV off.", "Spins are opposed in all of the Mn–Mn pairs at 3.24 Å and in all at 4.56 Å. The spins form alternating (101) layers, 2.4 Å apart.", "This is the lowest state found from 11 collinear starts. The list's distances and energies, per Mn, are from rougher runs with fewer k-points, on the structure relaxed from parallel spins. With the full k-points, and relaxed only where that promised a gain, this state lies 2.3 meV per Mn below parallel spins. Relaxing this order promised next to no gain, so its structure is the one to which the parallel start relaxed. The list leaves out further states, from −1.8 up."]}}